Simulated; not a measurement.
{"formula": "CuAsS2", "space_group": "Pna2_1", "property": "electric field gradients and quadrupole couplings", "method": {"name": "r²SCAN", "program": "dft", "known_error": "In our tests on 74 crystals, 83 quadrupole couplings of various elements lay typically 10% from the measured ones, and within 25% four times in five, though small ones can be far off."}, "notes": ["The gradients are for atoms at rest. Vzz is the tensor's principal value of largest size. A coupling is the size of eQVzz/h, for the isotope's tabulated quadrupole moment Q (Stone, IAEA, INDC(NDS)-0833, 2021). A site's number counts its element's sites in the structure's order.", "The remaining notes are on the crystal's structure and ground state.", "r²SCAN puts Cu's and Ag's filled d levels too high, so such a compound's gap is typically 0.6 to 1.1 eV too narrow, and can close."], "caution": "Some of these results are doubtful; see the notes after them.", "values": {"sites": {"Cu": {"Vzz_1e21_V_per_m2": 0.98, "asymmetry": 0.35, "Vzz_axis": "along a", "isotope": "63Cu", "quadrupole_coupling_size_MHz": 5.23, "highest_NQR_line_MHz": 2.67}, "As": {"Vzz_1e21_V_per_m2": -18.9, "asymmetry": 0.38, "isotope": "75As", "quadrupole_coupling_size_MHz": 142, "highest_NQR_line_MHz": 72.8}, "S1": {"Vzz_1e21_V_per_m2": 10.8, "asymmetry": 0.99, "isotope": "33S", "quadrupole_coupling_size_MHz": 18.1, "highest_NQR_line_MHz": 10.4}, "S2": {"Vzz_1e21_V_per_m2": 14.3, "asymmetry": 0.35, "isotope": "33S", "quadrupole_coupling_size_MHz": 24.0, "highest_NQR_line_MHz": 12.2}}}, "structure": {"cell": {"a": 7.099, "b": 7.97, "c": 5.985}, "sites": [["Cu", "4a", 0.0396, 0.1261, 0], ["As", "4a", 0.1502, 0.6246, 0.0094], ["S", "4a", 0.0237, 0.1437, 0.3764], ["S", "4a", 0.1707, 0.6883, 0.3633]], "relaxed_in": "r²SCAN", "starting_structure": "a calculated one from the Alexandria database"}, "ground_state": {"method": "r²SCAN", "program": "dft", "energy_above_hull_meV_per_atom": 101, "magnetic_order": "none"}, "notes_on_the_results": {"notes": ["By Löwdin's projections, Cu's d orbitals hold 9.75 electrons, and dxy + dx²−y² − (dxz + dyz)/2 − dz² is +0.02, with z along the axis of Vzz. These counts move charge from anions to cations, so they compare only between sites with like neighbours, and to about 0.03 electron. A positive imbalance makes Vzz more positive, but uneven p orbitals, which aren't counted, often outweigh it.", "Where the asymmetry is near 1, Vzz's sign and axis say little.", "The remaining notes are on the crystal's structure and ground state.", "Another structure of this formula, one built by analogy with a form of CuSbS₂, in space group Pnma, lies 45 meV per atom below the crystal."]}, "run_times": {"this_property": ["r²SCAN single point with electric field gradients (16 atoms, 120 k-points): 21 s on 4 vCPUs (AMD EPYC).", "r²SCAN single point (16 atoms, 120 k-points): 55 s on 4 vCPUs (Intel Xeon).", "Together these used 5.1 vCPU-minutes."]}}